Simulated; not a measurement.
{"formula": "RbIrH2Cl8", "space_group": "P-1", "property": "Bader charges", "method": {"name": "r²SCAN+rVV10, with Bader's analysis of the density", "program": "our DFT code", "known_error": "In our tests on over 100 crystals, our DFT code's and VASP's mean charges of an element differed by 0.01 e in the median, and by about 0.3 e at most, in perchlorates, where our DFT code's match a calculation with all the electrons."}, "notes": ["Sites are numbered by element in the order of the structure's list, and are given only where an element's atoms differ by 0.05 e or more.", "A Bader charge is not an oxidation state: in a salt it's usually smaller, and in an alloy it also counts how the atoms share the space.", "Our own script averages the atoms' charges, and gives any maximum of the density on a bond between two like atoms of a non-metal or metalloid to those atoms.", "The values leave out spin–orbit coupling.", "The remaining notes are on the crystal's structure and ground state.", "The ground state's two gaps alone don't show whether spin–orbit coupling has inverted the bands.", "Without a U, the gap in r²SCAN+rVV10 of a compound with moments on an open d shell can be several times too narrow.", "The magnetic orders were compared without spin–orbit coupling, which is strong on Ir, and can change which is lowest.", "r²SCAN+rVV10 can choose the wrong magnetic order, or give one to a crystal that really has none."], "caution": "The crystal's structure or ground state is in some doubt; see the notes after the results.", "values": {"mean_charges_e": {"Rb": 0.89, "Ir": 1.39, "H": 0.38, "Cl": -0.38}, "charges_of_unlike_sites_e": {"Cl1": -0.29, "Cl2": -0.4, "Cl3": -0.4, "Cl4": -0.43}, "mean_basin_volumes_Å3": {"Rb": 27.2, "Ir": 13.4, "H": 3.3, "Cl": 28.0}}, "structure": {"cell": {"a": 5.92, "b": 6.186, "c": 7.757, "alpha": 83.9, "beta": 77.21, "gamma": 79.31}, "sites": [["Rb", "1a", 0, 0, 0], ["Ir", "1f", 0.5, 0, 0.5], ["H", "2i", 0.3778, 0.4121, 0.1977], ["Cl", "2i", 0.1333, 0.1991, 0.5445], ["Cl", "2i", 0.2062, 0.456, 0.1102], ["Cl", "2i", 0.3522, 0.6954, 0.6544], ["Cl", "2i", 0.4531, 0.8888, 0.2351]], "relaxed_in": "r²SCAN+rVV10", "starting_structure": "a calculated one from the Alexandria database"}, "ground_state": {"method": "r²SCAN+rVV10", "program": "our DFT code", "energy_above_hull_meV_per_atom": 19, "magnetic_order": "antiferromagnetic"}, "notes_on_the_results": {"notes": ["The remaining notes are on the crystal's structure and ground state.", "By the formula's charges, its Ir has four 5d electrons, and in an octahedron spin–orbit coupling usually leaves such an ion with no moment (J = 0). So the real crystal may well have no moments on Ir, and no order of them. In our tests K₂OsBr₆ and Ba₂YIrO₆ kept their moments even with the coupling, though both are really non-magnetic (Warzanowski et al., doi:10.1103/PhysRevB.108.125120, 2023; and Hammerath et al., arXiv:1707.06027, 2017)."]}, "run_times": {"this_property": ["Our DFT code, r²SCAN+rVV10 single point with Bader charges (24 atoms, 168 k-points, spin-polarised): 2.8 min on 16 vCPUs (Intel Xeon)."]}}